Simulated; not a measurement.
{"formula": "Zn2NiIrO6", "space_group": "P2_1/c", "property": "electric field gradients and quadrupole couplings", "method": {"name": "r²SCAN+U (U = 2.4 eV on Ni)", "program": "our DFT code", "known_error": "These runs use our DFT code's usual PAW data, as the ground state did."}, "notes": ["The gradients are for atoms at rest. Vzz is the tensor's principal value of largest size. A coupling is the size of eQVzz/h, for the isotope's tabulated quadrupole moment Q (Stone, IAEA, INDC(NDS)-0833, 2021). A site's number counts its element's sites in the structure's order.", "Spin–orbit coupling is left out, which can move the gradients at and beside Ir. In our tests it moved some heavy elements' by next to nothing, and Bi's in Bi₂Se₃ by over half.", "The gradient at Ir depends on how its open d shell is filled, which spin–orbit coupling, left out here, can change. In our tests on four salts of Fe with nearly degenerate d orbitals, the splittings were mostly 1.6 to 3 times too large.", "The remaining notes are on the crystal's structure and ground state.", "The ground state's band edges weren't searched for again with spin–orbit coupling, so its gap with that may be too wide. The ground state's two gaps alone don't show whether spin–orbit coupling has inverted the bands.", "With spin–orbit coupling a gap in r²SCAN+U is usually too narrow, unless the bands are inverted, so it needn't be nearer the real one than the gap without.", "The magnetic orders were compared without spin–orbit coupling, which is strong on Ir, and can change which is lowest.", "r²SCAN+U can choose the wrong magnetic order, or give one to a crystal that really has none."], "caution": "Some of these results are doubtful; see the notes after them.", "values": {"sites": {"Zn": {"Vzz_1e21_V_per_m2": -5.54, "asymmetry": 0.18, "isotope": "67Zn", "quadrupole_coupling_size_MHz": 16.4, "highest_NQR_line_MHz": 4.87}, "Ni": {"Vzz_1e21_V_per_m2": -4.33, "asymmetry": 0.12, "isotope": "61Ni", "quadrupole_coupling_size_MHz": 17.0, "highest_NQR_line_MHz": 8.5}, "Ir": {"Vzz_1e21_V_per_m2": 15.5, "asymmetry": 0.34, "Vzz_axis": "towards a neighbouring O", "isotope": "191Ir", "quadrupole_coupling_size_MHz": 306, "highest_NQR_line_MHz": 156}, "O1": {"Vzz_1e21_V_per_m2": 7.51, "asymmetry": 0.65, "isotope": "17O", "quadrupole_coupling_size_MHz": 4.65, "highest_NQR_line_MHz": 1.3}, "O2": {"Vzz_1e21_V_per_m2": 6.62, "asymmetry": 0.56, "isotope": "17O", "quadrupole_coupling_size_MHz": 4.1, "highest_NQR_line_MHz": 1.17}, "O3": {"Vzz_1e21_V_per_m2": -5.54, "asymmetry": 0.95, "isotope": "17O", "quadrupole_coupling_size_MHz": 3.43, "highest_NQR_line_MHz": 0.913}}}, "structure": {"cell": {"a": 5.161, "b": 5.151, "c": 9.124, "beta": 123.65}, "sites": [["Zn", "4e", 0.2296, 0.0335, 0.7422], ["Ni", "2a", 0, 0, 0], ["Ir", "2d", 0.5, 0, 0.5], ["O", "4e", 0.1426, 0.0894, 0.2603], ["O", "4e", 0.2351, 0.6685, 0.0574], ["O", "4e", 0.418, 0.1839, 0.076]], "relaxed_in": "r²SCAN+U (U = 2.4 eV on Ni)", "starting_structure": "a calculated one from the Materials Project"}, "ground_state": {"method": "r²SCAN+U", "program": "our DFT code", "energy_above_hull_meV_per_atom": 74, "magnetic_order": "antiferromagnetic"}, "notes_on_the_results": {"notes": ["By Löwdin's projections in our DFT code, Ir's d orbitals hold 6.61 electrons, and dxy + dx²−y² − (dxz + dyz)/2 − dz² is −0.05, with z along the axis of Vzz. These counts move charge from anions to cations, so they compare only between sites with like neighbours, and to about 0.03 electron. A positive imbalance makes Vzz more positive, but uneven p orbitals, which aren't counted, often outweigh it.", "The gradient at Ir is less sure than the known error says.", "The gradient at Ni is less sure than the known error says. In our repeats of gradients over 0.3 × 10²¹ V/m² that passed our other checks, our DFT code's and VASP's sizes differed by over a quarter at 17 of 48 sites of Ni, against 4% of the sites of most other elements.", "The gradients are those of the magnetic state, whose order, uneven filling of the orbitals or slight distortion can give a site a gradient or an asymmetry that the structure's symmetry forbids. Where it makes a site's atoms differ, the largest is given. Vzz runs from +7.24 to +7.51 at O1 and from −5.54 to −5.12 at O3. An NQR line leaves out the hyperfine field of that order, which would split it.", "Where the asymmetry is near 1, Vzz's sign and axis say little.", "The remaining notes are on the crystal's structure and ground state.", "The electrons with a U may settle in several states, and this is the lowest that a search found in this cell.", "The crystal has moments on Ir, which has no U, and in our tests on such compounds the gap in r²SCAN+U was typically a third of HSE06's."]}, "run_times": {"this_property": ["Our DFT code, r²SCAN+U single point with electric field gradients (40 atoms, 240 k-points, spin-polarised): 4.4 min on 16 vCPUs (Intel Xeon).", "Our DFT code, r²SCAN+U single point (40 atoms, 240 k-points, spin-polarised): 4.0 min on 16 vCPUs (AMD EPYC).", "Together these used 2.2 vCPU-hours."]}}